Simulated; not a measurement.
{"defect": "a dangling bond on N, backed by three Ga", "passivant": "F", "place": "1.0 Å into the GaN from interface 2, the N face, (000-1), of GaN under SiO₂", "stack": "SiO₂ on the polar faces of GaN", "series": ["one dangling bond's passivants (at H174, a dangling bond on N, backed by three Ga) in a stack of SiO₂ on the polar faces of GaN, by the passivant", "F on the dangling bonds in a stack of SiO₂ on the polar faces of GaN"], "model": "The clean cell has 266 atoms and is 11.5 × 11.5 Å in the plane. It repeats 12 Å of GaN and 13 Å of amorphous SiO₂, with no vacuum. In the plane the GaN has r²SCAN's lattice constant (a = 3.184 Å). The film is one small, fully bonded network of about 2.3 g/cm³, which stands in for the glass. Interface 1 has 12 Ga–O bonds to the film. Interface 2 has seven N–Si and four N–Ga bonds to the film, with four Ga atoms in the film beside it. Both faces' bonding was chosen by counting electrons, to fill every bond and to offset the crystal's polarisation. The cell has one threefold Ga atom and three threefold O atoms. The cell is one of 48 networks that were annealed by switching bonds under a model of springs, with six H atoms on chosen sorts of site. The learned potential PET-MAD relaxed the lowest, and r²SCAN chose among eight for a low energy, a clean gap, a small field in the channel and a usual density. The cell was aged until 47 anneals and pushes with PET-MAD proposed nothing that r²SCAN put 0.01 eV lower. r²SCAN then relaxed its atoms and its period. A real interface has many local structures, and this is only one.", "method": "Plane-wave PAW DFT in our DFT code, with waves that fade out about a cutoff of 510 eV and end at 561, the one k-point (¼, ¼, ¼) and 0.01 eV of Gaussian smearing. The meta-GGA r²SCAN and the screened hybrid HSE06 each relaxed all the atoms, at a fixed lattice. The learned potential PET-MAD, which knows no charge, relaxed 12 starts of the bare defect and 40 with the passivant, and proposed their forms. Rough neutral single points, and then the relaxed states' orbitals, suggested which charges could be stable with the Fermi level between about -1.1 and 4.8 eV on HSE06's scale below. No charge past ±4 was tried, nor past ±2 in a cell that differs from the clean one only by an O atom or an added H. r²SCAN relaxed the likeliest forms, and any that were built by rule, with the charge +1, 0 or −1 when bare and +2, +1, 0, −1 or −2 with the passivant. In each charge that the passivated one held, it also relaxed any new form among the lowest two that another learned potential found from those forms and 32 or more distortions. For the passivated defect that search had two rounds, whose starts and forms are counted together, repeats included. The second had more and other distortions, and handed up to twice as many forms to r²SCAN. HSE06 relaxed the lowest of them, and further starts. Each charge's lowest state was then solved again with a free spin and a search for lower electronic states. A charge counts only if it stays at the defect, and its periodic images are removed by this study's own solution of Komsa and Pasquarello's model for layered dielectrics. The single points are only of the charges that HSE06 holds. So small a cell can't show a shallow level. A layer's band edges are calculated apart, in the same functional on a k-mesh, and lined up by the potential at its inner atoms. They are the bulk material's, and lack a thin layer's confinement, though a monolayer's are those of the lone sheet. A crystal's have r²SCAN's shift from spin–orbit coupling, which nothing else has, and a glass's lie in the tails of its bands. No energy has vibrations or temperature.", "known_errors": "Against 10 measured activation energies of H₂'s reaction with dangling bonds and of the H's loss, with zero-point terms, HSE06 was 0.35 eV off on average (16% of their size). That missed our marks, but beat predicting no change between like cases. The others' mean misses were: HISS 0.36 eV (17%), r²SCAN 0.39 eV (18%). At the Si and Ge of a channel, its barriers counted from H₂ in the gas were on average 0.33 eV too low (21%), and its energies to free an H atom 0.48 eV too high (18%). Some of the measured barriers count from H₂ dissolved in the oxide, which could move that first error by 0.1 eV (6%) either way. Those are all in Si, SiGe, SiC or SiO₂, and no other material's, passivant's or step's energy was checked. r²SCAN's anharmonic X–H stretches were on average 2.6% from 12 measured ones, some of them on free surfaces. That failed our check, as it did no better between like cases than predicting no change. Against 10 measured levels of dangling bonds at Si and SiC under SiO₂, HSE06 was 0.58 eV off on average (28% of the gap). That failed our check, as it did no better between like cases than predicting no change. On Si its +1/0 levels were on average 0.31 eV too low (28%), and its 0/−1 levels 0.13 eV too high (12%). On SiC those of a C adatom over a second-layer C, which may not be the measured centre, were 2.01 eV too high (62%). On the hollow site, which was tried afterwards, its +1/0 level was 0.43 eV too low (13%), and its 0/−1 level 0.92 eV too high (28%). Against 46 measured levels of main-group defects in bulk crystals, placed in the middle of such stacks' channels, HSE06 gave a value for 43, and was 0.13 eV off on average (7% of the gap). That missed our marks, but beat predicting no change between like cases. Against 24 measured levels of transition metals placed likewise, HSE06 was 0.18 eV off on average (13% of the gap). That passed our check. Against 9 measured levels in insulators, which are less surely assigned, HSE06 gave a value for 7, and was 0.54 eV off on average (8% of the insulator's calculated gap), mostly too low. That missed our marks, but beat predicting no change between like cases. Against 36 measured valence offsets at insulators, HSE06 was 0.73 eV off on average (36% of their size), mostly too low. That missed our marks, but beat predicting no change between like cases. HSE06's isotropic hyperfine couplings were a median of 22% from 9 measured ones. That missed our marks, but beat predicting no change between like cases. This stack's HSE06 barrier for holes from GaN into amorphous SiO₂, at its (0001) face, is 1.16 eV (53%) under the median of 4 laboratories' measurements, which span 1.4 eV. This stack's HSE06 barrier for holes from GaN into amorphous SiO₂, at its (000-1) face, is 1.60 eV (60%) under the median of 2 laboratories' measurements, which span 1.1 eV. This stack's HSE06 barrier for electrons from GaN into amorphous SiO₂, at its (0001) face, is 0.31 eV (11%) over one laboratory's measurement. This stack's HSE06 barrier for electrons from GaN into amorphous SiO₂, at its (000-1) face, is 1.10 eV (52%) over one laboratory's measurement. A 4×4 k-mesh moved r²SCAN's formation energies of seven defects by up to 0.03 eV (about 1%) in a stack on Si that is 12 Å wide, and a Si vacancy's by 0.18 eV (about 5%) in one of 11 Å. The search for forms had one round unless the method says two, and it can miss a lower one, above all in a glass. After one round, a harder search put some charge over 0.1 eV lower in r²SCAN in 18 of 70 random defects, by 0.55 eV on average (19% of those formation energies) and up to 1.3. After two, a third round did so in 8 of 50 others, by 0.47 eV on average (23% of those formation energies) and up to 1.0. A state with fewer than two unpaired electrons had our DFT code's light search for lower electronic states, and its standard one lowered none of 180 such states. In 139 defects, VASP's r²SCAN levels on the same structures differed by 0.02 eV on average (0.8% of the first layer's HSE06 gap). In 73 cases drawn at random, a wider search from another seed found a passivated form over 0.1 eV lower in r²SCAN for 21, by up to 3.44 eV (74% of its binding energy). In 69 cases, VASP's r²SCAN binding energy on the same structures differed by 0.03 eV on average (0.5%).", "notes": ["The stack was built round an H atom at this site, so a larger passivant may have less room than one that was there as the insulator grew.", "In each charge the search preferred forms in which the passivant stays as a cap on that atom. One with other bonds can be lower.", "In HSE06's charge −1 the passivant has left the defect's own atoms, and bonds to Ga29 and Si192.", "In HSE06's charge −2 the passivant has left the defect's own atoms, and bonds to Ga29 and Si192.", "The lone interstitial: In HSE06's charge −1 it brings the new bonds Ga53–F267, Ga56–F267 and Ga58–F267. Charge +4 and +3 is lower in part of the gap, with holes in a new bond between two of the stack's anions beside the F.", "Where a charge has rebonded, that goes into its binding and reaction energies too.", "With the passivant: In HSE06's charge −1 and −2 every held start rebonded, so that the defect left the site at which it was made, or spread into the glass. A level to a charge that stayed includes that rearrangement, which needn't be undone when the carrier returns."], "conventions": "Edges, levels and orbitals count from each functional's own valence edge of GaN, where that layer comes nearest to the bare defect, though a lone interstitial inside that layer counts from the edge at its own place. A built-in field makes that edge vary with depth, which moves any energy that changes the charge. A binding energy is what it takes to remove the passivant, and a reaction energy is negative where passivation gives energy off. An energy at an edge or at mid-gap has the Fermi level there in GaN, and each defect in its lowest held charge. Atoms keep their numbers in the clean stack, added ones follow those, and z runs across the layers. Each near atom is at its periodic image nearest the defect, so a bond may cross the cell's edge. An IAO charge is an atom's charge in our DFT code's intrinsic atomic orbitals.", "band_edges_eV": {"HSE06": {"GaN": {"valence": 0.0, "conduction": 3.21}, "amorphous SiO₂": {"valence": -1.06, "conduction": 6.41}}, "HISS": {"GaN": {"valence": 0.0, "conduction": 4.06}, "amorphous SiO₂": {"valence": -1.29, "conduction": 7.25}}, "TASK": {"GaN": {"valence": 0.0, "conduction": 3.11}, "amorphous SiO₂": {"valence": -0.89, "conduction": 7.6}}, "r²SCAN": {"GaN": {"valence": 0.0, "conduction": 2.36}, "amorphous SiO₂": {"valence": -0.76, "conduction": 5.6}}, "G₀W₀ from HSE06, in the bulk crystal, on HSE06's scale, with no like correction to the defect's levels": {"known_error": "G₀W₀'s edges aren't shown to be better than the hybrids'. It has no vertex terms or vibrations, its gap of Si is 1.41 eV, or 26% over the 1.12 measured at room temperature, and a start from r²SCAN made seven crystals' gaps 6 to 15% narrower.", "GaN": {"valence": -0.8, "conduction": 3.11}}}, "binding_energy_eV": {"against a free F atom": {"with both in charge 0": {"HSE06": 2.0, "HISS": 1.93, "r²SCAN": 2.13}, "with both in charge −1": {"HSE06": 1.82, "HISS": 2.04, "r²SCAN": 2.19}, "at the valence edge": {"HSE06": 2.0, "HISS": 1.93, "r²SCAN": 2.13}, "at mid-gap": {"HSE06": 2.0, "HISS": 1.97, "r²SCAN": 2.19}, "at the conduction edge": {"HSE06": 2.81, "HISS": 3.43, "r²SCAN": 2.83}}, "against interstitial F, as found at one place 4.9 Å into the GaN": {"at the valence edge, with that as the fluoride ion": {"HSE06": 3.31, "r²SCAN": 2.48}, "at mid-gap, with that as the fluoride ion": {"HSE06": 1.7, "r²SCAN": 1.36}, "at the conduction edge, with that as the fluoride ion": {"HSE06": 0.9, "r²SCAN": 0.82}, "at the valence edge, with that in its lowest charge, which in HSE06 is +4": {"HSE06": -0.47, "r²SCAN": 1.0}}}, "reaction_energy_at_mid-gap_eV": {"exchanging atoms with F₂ molecules": {"HSE06": -1.23, "HISS": -1.32, "r²SCAN": -1.33}, "from HF, giving off 1/2 H₂": {"HSE06": 1.68, "HISS": 1.72, "r²SCAN": 1.49}}, "effect on the gap of GaN": {"bare, it has a deep level in the gap; with the passivant, it has a deep level in the gap, with a charge that has rebonded": ["HSE06", "HISS", "TASK", "r²SCAN"]}, "lowest_held_charges_as_the_Fermi_level_rises_through_that_gap": {"bare": {"HSE06": ["0", "−1"], "HISS": ["0", "−1"], "TASK": ["0", "−1"], "r²SCAN": ["0", "−1"]}, "passivated": {"HSE06": ["0", "−1", "−2"], "HISS": ["0", "−1", "−2"], "TASK": ["0", "−1", "−2"], "r²SCAN": ["0", "−1", "−2"]}}, "charge_transition_levels_eV": {"bare": {"0/−1": {"HSE06": 1.68, "HISS": 2.1, "TASK": 1.19, "r²SCAN": 1.17}}, "passivated": {"0/−1": {"HSE06": 1.87, "HISS": 2.0, "TASK": 1.27, "r²SCAN": 1.11}, "−1/−2": {"HSE06": 2.22, "HISS": 2.66, "TASK": 1.79, "r²SCAN": 1.72}}}, "agreement_of_the_functionals": {"spread_of_the_binding_energy_at_mid-gap": "0.22 eV, or 11% of HSE06's binding energy", "all_give_the_reaction_with_the_elements_one_sign": true}, "bare_at_mid-gap_in_HSE06": [{"charge": "0", "net_spin_moment_mu_B": 1, "atoms": [{"atom": "N15", "bonds_angstrom": {"Ga29": 1.92, "Ga22": 1.921, "Ga30": 1.924}, "bond_angles_degrees": [113.0, 119.2, 119.4], "iao_charge": -0.57, "iao_charge_in_the_clean_stack": -0.83}], "largest_move_of_a_host_atom_angstrom": {"within 5 Å": 0.19, "beyond": 0.02}, "hirshfeld_spins": {"N15": 0.76}, "hyperfine_couplings_MHz": [{"atom": "N15", "isotope": "N-14", "isotropic": 36.8, "principal_values": [-3.4, -3.4, 117.4]}, {"atom": "Ga29", "isotope": "Ga-69", "isotropic": -114.2, "principal_values": [-116.9, -115.1, -110.5]}, {"atom": "Ga22", "isotope": "Ga-69", "isotropic": -107.8, "principal_values": [-110.4, -108.2, -104.9]}, {"atom": "Ga30", "isotope": "Ga-69", "isotropic": -96.5, "principal_values": [-99.1, -96.9, -93.5]}], "localised_orbitals": [{"eV": 2.28, "spin": "down", "filling": 0.0, "share_on_the_near_atoms": 0.93, "largest_shares": {"N15": 0.69}}], "included_correction_for_periodic_images_eV": 0.0}], "passivated_in_HSE06": [{"charge": "0", "net_spin_moment_mu_B": 0, "atoms": [{"atom": "F267", "bonds_angstrom": {"N15": 1.426}, "iao_charge": -0.18}, {"atom": "N15", "bonds_angstrom": {"F267": 1.426, "Ga29": 1.953, "Ga22": 1.966, "Ga30": 1.976}, "bond_angles_degrees": [92.5, 108.9, 109.0, 110.1, 117.0, 117.5], "iao_charge": -0.41, "iao_charge_in_the_clean_stack": -0.83}], "new_bonds_angstrom": {"N15–F267": 1.43}, "largest_move_of_a_host_atom_angstrom": {"within 5 Å": 0.25, "beyond": 0.09}, "included_correction_for_periodic_images_eV": 0.0, "near_atoms_angstrom": {"N15": [0.07, 0.11, 0.7], "F267": [-0.07, -0.11, -0.7], "Ga29": [-0.41, -1.74, 1.11], "Ga22": [1.91, 0.68, 1.09], "Ga30": [-1.21, 1.51, 1.27], "O166": [-1.36, 1.72, -1.7], "O216": [2.15, 1.11, -1.52], "O164": [1.67, -1.52, -1.98], "N13": [-2.18, -2.18, 0.3], "N3": [0.96, -2.92, 0.5], "N14": [-2.92, 0.96, 0.62], "Si208": [-2.73, 1.15, -1.17], "N6": [3.16, -0.58, 0.23], "Si179": [2.76, -0.41, -1.65], "O255": [-2.84, -0.39, -1.57], "N44": [-0.39, -1.66, 3.07], "N37": [1.85, 0.65, 3.05], "N45": [-1.22, 1.43, 3.19], "Ga60": [0.1, 0.13, 3.73]}}, {"charge": "−1", "net_spin_moment_mu_B": 1, "atoms": [{"atom": "F267", "bonds_angstrom": {"Si192": 1.831, "Ga29": 2.096}, "bond_angles_degrees": [103.5], "iao_charge": -0.51}, {"atom": "N15", "bonds_angstrom": {"Ga22": 1.903, "Ga30": 1.911, "Ga29": 1.927}, "bond_angles_degrees": [115.4, 119.2, 121.1], "iao_charge": -0.57, "iao_charge_in_the_clean_stack": -0.83}], "new_bonds_angstrom": {"Ga29–F267": 2.1, "Si192–F267": 1.83}, "largest_move_of_a_host_atom_angstrom": {"within 5 Å": 0.48, "beyond": 0.19}, "hirshfeld_spins": {"N15": 0.76}, "hyperfine_couplings_MHz": [{"atom": "N15", "isotope": "N-14", "isotropic": 35.6, "principal_values": [-5.2, -5.1, 117.1]}, {"atom": "Ga22", "isotope": "Ga-69", "isotropic": -112.5, "principal_values": [-115.2, -113.1, -109.1]}, {"atom": "Ga30", "isotope": "Ga-69", "isotropic": -99.8, "principal_values": [-102.9, -100.4, -96.0]}, {"atom": "F267", "isotope": "F-19", "isotropic": 26.1, "principal_values": [3.5, 4.5, 70.2]}], "localised_orbitals": [{"eV": 2.96, "spin": "down", "filling": 0.0, "share_on_the_near_atoms": 0.92, "largest_shares": {"N15": 0.69}}], "included_correction_for_periodic_images_eV": 0.14}, {"charge": "−2", "net_spin_moment_mu_B": 0, "atoms": [{"atom": "F267", "bonds_angstrom": {"Si192": 1.789, "Ga29": 2.172}, "bond_angles_degrees": [103.6], "iao_charge": -0.5}, {"atom": "N15", "bonds_angstrom": {"Ga22": 1.831, "Ga30": 1.835, "Ga29": 1.851}, "bond_angles_degrees": [116.8, 120.4, 121.8], "iao_charge": -0.93, "iao_charge_in_the_clean_stack": -0.83}], "new_bonds_angstrom": {"Ga29–F267": 2.17, "Si192–F267": 1.79}, "largest_move_of_a_host_atom_angstrom": {"within 5 Å": 0.55, "beyond": 0.23}, "localised_orbitals": [{"eV": 1.65, "spin": "both", "filling": 1.0, "share_on_the_near_atoms": 0.88, "largest_shares": {"N15": 0.62}}], "included_correction_for_periodic_images_eV": 0.46}], "charges_tried_and_not_held_with_the_passivant": {"r²SCAN": {"+2": "a hole lay in the stack's own filled states, wholly or in part", "+1": "a hole lay in the stack's own filled states, wholly or in part"}}, "run_times": ["r²SCAN relaxation in our DFT code, 41 runs (265 to 267 atoms): 59 to 3,384 s each on 16 vCPUs (AMD EPYC, AMD EPYC 9755, Intel Xeon, Intel Xeon Platinum 8259CL).", "search of the defect's forms with the learned potential PET-MAD, 5 runs (265 to 267 atoms): 110 to 379 s each on 16 vCPUs (AMD EPYC, Intel Xeon).", "r²SCAN single point with a search for lower states in our DFT code, 11 runs (265 to 267 atoms): 203 to 1,877 s each on 16 vCPUs (AMD EPYC, Intel Xeon).", "r²SCAN rough single points on the proposed forms in our DFT code, 7 runs (265 to 267 atoms): 109 to 247 s each on 16 vCPUs (AMD EPYC, AMD EPYC 9755, AMD EPYC 9R45, Intel Xeon, Intel Xeon 6975P-C).", "HSE06 relaxation in our DFT code, 4 runs (266 to 267 atoms): 371 to 1,102 s each on 16 vCPUs (AMD EPYC, Intel Xeon).", "HSE06 single point with a search for lower states in our DFT code, 4 runs (265 to 266 atoms): 41 to 72 s each on one H200.", "HSE06 relaxation in our DFT code, 3 runs (265 atoms): 22 to 31 s each on one H200.", "HISS single point with a search for lower states in our DFT code, 3 runs (265 to 266 atoms): 55 to 93 s each on one H200.", "TASK single point with a search for lower states in our DFT code, 3 runs (265 to 266 atoms): 142 to 531 s each on 16 vCPUs (AMD EPYC, Intel Xeon).", "r²SCAN relaxation in our DFT code, 9 runs (266 atoms): 11 to 24 s each on one H100.", "relaxations with a learned potential, and not DFT, 15 runs (266 to 267 atoms): 4 to 19 s each on one shared H100.", "r²SCAN single point with a search for lower states in our DFT code, 3 runs (266 atoms): 13 to 16 s each on one H100.", "HSE06 relaxation in our DFT code, 3 runs (266 atoms): 18 to 30 s each on one H100.", "HSE06 single point with a search for lower states in our DFT code, 3 runs (266 atoms): 40 to 46 s each on one H100.", "HISS single point with a search for lower states in our DFT code, 3 runs (266 atoms): 56 to 57 s each on one H100.", "TASK single point with a search for lower states in our DFT code, 3 runs (266 atoms): 13 to 17 s each on one H100.", "HSE06 relaxation in our DFT code, 7 runs (267 atoms): 374 to 1,302 s each on 32 vCPUs (AMD EPYC, Intel Xeon).", "HSE06 single point with a search for lower states in our DFT code, 6 runs (267 atoms): 670 to 5,509 s each on 32 vCPUs (AMD EPYC, Intel Xeon)."]}